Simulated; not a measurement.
{"formula": "V4O7", "space_group": "P-1", "property": "sound speeds, the Debye temperature, and rough estimates of the thermal conductivity", "method": {"name": "Christoffel's equation for sound, starting from the crystal as relaxed in vdW-DF2", "program": "VASP 6.6.1", "run_in": "vdW-DF2", "by_quantity": ["Debye temperature, longitudinal speed of sound, transverse speed of sound: vdW-DF2, from the elastic constants"], "in_general": "The elastic constants, from strained cells in the ground state's own method, give the speeds and the Debye temperature. Cahill's model gives the conductivity of a glass, and Slack's formula a rough one for the crystal, with no scattering calculated and the anharmonicity guessed from Poisson's ratio. In our test on 51 measured crystals, with r²SCAN's elastic constants, Slack's was typically off by a factor of 2.6, either way. The ground state's own program gives the stresses. Our own scripts fit the elastic constants to them, and apply the published formulas.", "caveats": ["The ground state's runs didn't search the filling of the open d or f shell, so a state of lower energy, perhaps with a gap, may have been missed."]}, "structure": {"cell": {"a": 5.646, "b": 6.925, "c": 7.135, "alpha": 64.47, "beta": 70.74, "gamma": 75.36}, "sites": [["V", "2i", 0.1885, 0.1008, 0.2558], ["V", "2i", 0.1886, 0.096, 0.7579], ["V", "2i", 0.2797, 0.6285, 0.588], ["V", "2i", 0.2862, 0.6256, 0.085], ["O", "2i", 0.0267, 0.1707, 0.0192], ["O", "2i", 0.0831, 0.3878, 0.2556], ["O", "2i", 0.1699, 0.7738, 0.2985], ["O", "2i", 0.2052, 0.9474, 0.5646], ["O", "2i", 0.354, 0.3336, 0.5922], ["O", "2i", 0.4026, 0.5328, 0.8396], ["O", "2i", 0.472, 0.8972, 0.8618]], "relaxed_in": "vdW-DF2", "starting_structure": "a measured one from the Crystallography Open Database"}, "values": {"longitudinal_sound_speed_of_a_polycrystal_in_km/s": 8.09, "shear_sound_speed_of_a_polycrystal_in_km/s": 4.24, "Debye_mean_of_the_sound_speeds_in_km/s": 4.73, "highest_sound_speed_in_any_direction_in_km/s": 8.47, "lowest_sound_speed_in_any_direction_in_km/s": 3.64, "acoustic_impedance_of_a_polycrystal_in_MRayl": 36.0, "Debye_temperature_from_the_elastic_constants_in_K": 639, "least_lattice_thermal_conductivity_at_300_K_by_Cahill's_model_in_W/(m_K)": 1.42, "lattice_thermal_conductivity_at_300_K_by_Slack's_formula_in_W/(m_K)": null}, "notes_on_the_results": {"notes": ["Sound, from the elastic constants by VASP's vdW-DF2: in a polycrystal 8.09 km/s lengthwise and 4.24 in shear, from a bulk modulus of 185 GPa, a shear modulus of 80.1 GPa and a density of 4.45 g/cm³. Its acoustic impedance is 36.0 MRayl.", "The three waves' speeds in km/s are 7.80, 4.66 and 4.19 along a; 7.92, 4.47 and 4.14 along b; 8.22, 4.30 and 3.74 along c. Over all directions they range from 3.64 to 8.47.", "Debye temperature: 639 K, from a mean speed of 4.73 km/s, which is over the single crystal's directions and weights the slowest waves most.", "Cahill's model gives 1.42 W/(m K) at 300 K for the conductivity that its lattice would have as a glass, which is roughly the least that it could have.", "In vdW-DF2 it is a metal, whose electrons carry and scatter heat, so Slack's estimate is left out."]}, "run_times": {"this_calculation": ["The learned potential PET-OMat, finite-difference Hessian to precondition DFT's relaxation, 13 runs (22 atoms): 10 to 17 s each on 4 vCPUs (Intel Xeon), summing to 2.8 min.", "VASP, vdW-DF2 relaxation in a fixed cell for the elastic constants, 13 runs (22 atoms, 504 k-points, spin-polarised): from 5.0 h (5 steps) to 8.8 h (9 steps) on 32 vCPUs, summing to 89 h.", "Together these used 2855 vCPU-hours."]}}